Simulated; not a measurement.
{"formula": "NaLiO2", "space_group": "P6_3/mmc", "property": "band gap under pressure", "method": {"name": "r²SCAN, from cells of slightly less and more volume with the shape and atoms relaxed, at 0 K", "program": "dft", "known_error": "In our tests of r²SCAN on nine mostly stiff crystals without moments, the gap's dE/d ln V was on average 1.0 eV from the measured one and its dE/dP 7 meV per GPa, though a soft crystal's error per GPa can be many times that."}, "notes": ["The remaining notes are on the crystal's structure and ground state.", "The gap in r²SCAN is typically 20 to 30% too narrow, by our tests."], "structure": {"cell": {"a": 3.274, "c": 8.652}, "sites": [["Na", "2a", 0, 0, 0], ["Li", "2c", "1/3", "2/3", 0.25], ["O", "4f", "1/3", "2/3", 0.6626]], "relaxed_in": "r²SCAN", "starting_structure": "a calculated one, made by putting other elements into a structure from the Materials Project or the Crystallography Open Database and relaxing it with the learned potential PET-OMat"}, "values": {"gap_slope_with_pressure_meV_per_GPa": 30.6, "gap_slope_with_log_volume_eV": -2.11, "least_direct_gap_slope_with_log_volume_eV": -2.11, "hydrostatic_bulk_modulus_GPa": 69.1}, "ground_state": {"method": "r²SCAN", "program": "dft", "energy_above_hull_meV_per_atom": 0, "band_gap_eV": 2.27, "magnetic_order": "none"}, "notes_on_the_results": {"notes": ["With 2% less and more volume (steps of 0.02 in ln V), and the shape and atoms relaxed, the pressure changes by +1.44 and −1.32 GPa, which is a bulk modulus of 69.1 GPa. Each 1% of volume changes a by 0.34% and c by 0.32%.", "The r²SCAN gap changes by +42 meV when squeezed and by −43 meV when stretched, so dE/d ln V is −2.11 eV and dE/dP is 30.6 meV per GPa.", "The gap stays direct, so the least direct gap has nearly the same slope."]}, "run_times": {"this_property": ["r²SCAN relaxation in a fixed cell, 5 runs (8 atoms, 605 k-points): from 9 s (1 step) to 13 s (2 steps) on 4 vCPUs (Intel Xeon), summing to 54 s.", "r²SCAN single point with band energies, 3 runs (8 atoms, 147 k-points, bands at 45 k-points): 8 to 9 s each on 4 vCPUs (Intel Xeon), summing to 25 s.", "Together these used 5.3 vCPU-minutes."]}}